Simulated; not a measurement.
{"formula": "V2O3F3", "space_group": "P1", "property": "band gap", "method": {"name": "HSE06, without phonons or spin–orbit coupling", "program": "dft", "known_error": "In our tests on seven magnetic oxides of Ti or V, HSE06's gap was 0.9 to 2.2 eV wider than the measured one."}, "notes": ["Whether the gap is direct is judged in the zone of the magnetic cell, which is twice as large as the crystal's primitive cell and folds its bands.", "Excitations within a partly filled d shell can absorb light far below this gap.", "The remaining notes are on the crystal's structure and ground state.", "r²SCAN+U can choose the wrong magnetic order, or give one to a crystal that really has none.", "A U can give moments to a compound with one d electron that really has none, as it does the metal SrVO₃, and VO₂, whose ions really pair."], "caution": "The crystal's structure or ground state is in some doubt; see the notes after the results.", "structure": {"cell": {"a": 5.124, "b": 5.16, "c": 9.086, "alpha": 75.01, "beta": 73.62, "gamma": 60.61}, "sites": [["V", "1a", 0, 0, 0], ["V", "1a", 0.1777, 0.2673, 0.2607], ["V", "1a", 0.4041, 0.5366, 0.5001], ["V", "1a", 0.6966, 0.787, 0.7606], ["O", "1a", 0.0856, 0.7062, 0.6203], ["O", "1a", 0.153, 0.0653, 0.1146], ["O", "1a", 0.286, 0.4617, 0.3712], ["O", "1a", 0.3018, 0.8279, 0.8682], ["O", "1a", 0.7423, 0.9483, 0.8753], ["O", "1a", 0.8586, 0.3105, 0.3748], ["F", "1a", 0.4313, 0.8825, 0.3746], ["F", "1a", 0.5014, 0.1437, 0.6175], ["F", "1a", 0.5806, 0.2074, 0.1187], ["F", "1a", 0.6547, 0.5626, 0.6194], ["F", "1a", 0.8913, 0.3818, 0.8722], ["F", "1a", 0.9948, 0.6434, 0.1217]], "relaxed_in": "r²SCAN+U (U = 1 eV on V)", "starting_structure": "a calculated one from the Materials Project"}, "values": {"band_gap_eV": 2.83, "gap_type": "indirect", "least_direct_gap_eV": 2.86, "sizes_of_the_largest_moments_within_atomic_spheres_μB": {"V": 0.69, "O": 0.12}}, "ground_state": {"method": "r²SCAN+U", "program": "dft", "energy_above_hull_meV_per_atom": 21, "band_gap_eV": 1.49, "magnetic_order": "antiferromagnetic"}, "notes_on_the_results": {"notes": ["The remaining notes are on the crystal's structure and ground state.", "Another structure of this formula, one from the Materials Project in space group P1 too but with its atoms arranged differently, lies 9 meV per atom below the crystal."]}, "run_times": {"this_property": ["HSE06 single point with band energies (32 atoms, 16 k-points, bands at 2 k-points, spin-polarised): 1.7 min on 16 vCPUs (Intel Xeon)."]}}